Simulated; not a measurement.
{"formula": "SrMg2Au2In", "space_group": "P-3m1", "property": "electric field gradients and quadrupole couplings", "method": {"name": "r²SCAN", "program": "dft", "known_error": "These runs use's own PAW data, which differ from the ground state's."}, "notes": ["The gradients are for atoms at rest. Vzz is the tensor's principal value of largest size. A coupling is the size of eQVzz/h, for the isotope's tabulated quadrupole moment Q (Stone, IAEA, INDC(NDS)-0833, 2021).", "Spin–orbit coupling is left out, which can move the gradients at and beside Au and In. In our tests it moved some heavy elements' by next to nothing, and Bi's in Bi₂Se₃ by over half."], "caution": "Some of these results are doubtful; see the notes after them.", "values": {"sites": {"Sr": {"Vzz_1e21_V_per_m2": -1.45, "asymmetry": 0.0, "isotope": "87Sr", "quadrupole_coupling_size_MHz": 10.7, "highest_NQR_line_MHz": 1.78}, "Mg": {"Vzz_1e21_V_per_m2": 1.56, "asymmetry": 0.0, "isotope": "25Mg", "quadrupole_coupling_size_MHz": 7.52, "highest_NQR_line_MHz": 2.26}, "Au": {"Vzz_1e21_V_per_m2": 7.66, "asymmetry": 0.0, "Vzz_axis": "along c (towards a neighbouring Mg)", "isotope": "197Au", "quadrupole_coupling_size_MHz": 101, "highest_NQR_line_MHz": 50.7}, "In": {"Vzz_1e21_V_per_m2": null}}}, "structure": {"cell": {"a": 4.692, "c": 7.374}, "sites": [["Sr", "1a", 0, 0, 0], ["Mg", "2d", "1/3", "2/3", 0.3293], ["Au", "2d", "1/3", "2/3", 0.7185], ["In", "1b", 0, 0, 0.5]], "relaxed_in": "r²SCAN", "starting_structure": "a calculated one from the Alexandria database"}, "ground_state": {"method": "r²SCAN", "program": "dft", "energy_above_hull_meV_per_atom": 69, "magnetic_order": "none"}, "notes_on_the_results": {"notes": ["In 10²¹ V/m², Vzz comes out as +1.65 (asymmetry 0.00) at In. That isn't given as a value, since it changes much with the k-points.", "At Au, a coarser mesh of k-points changes the gradient by 18%.", "By Löwdin's projections in the DFT code, Au's d orbitals hold 9.74 electrons, and dxy + dx²−y² − (dxz + dyz)/2 − dz² is −0.03, with z along the axis of Vzz. These counts move charge from anions to cations, so they compare only between sites with like neighbours, and to about 0.03 electron. A positive imbalance makes Vzz more positive, but uneven p orbitals, which aren't counted, often outweigh it.", "The gradient at Au is less sure than the known error says. Those of linear gold(I) were 11 to 38% too small, and those of square-planar gold(III) up to 1.9 mm/s off, most of all where the measured one is near zero.", "At Sr and Mg, a coarser mesh of k-points may change the gradient by up to a quarter, or by 0.04 × 10²¹ V/m² where it is small."]}, "run_times": {"this_property": ["r²SCAN single point with electric field gradients (6 atoms, 3,300 k-points): 1.7 min on 4 vCPUs (Intel Xeon).", "r²SCAN single point with electric field gradients on a coarser k-mesh as a check (6 atoms, 1,728 k-points): 27 s on 4 vCPUs (Intel Xeon).", "r²SCAN single point (6 atoms, 756 k-points): 19 s on 4 vCPUs (AMD EPYC).", "Together these used 9.8 vCPU-minutes."]}}